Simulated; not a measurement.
{"formula": "V4InAl", "space_group": "P4/mmm", "property": "electric field gradients and quadrupole couplings", "method": {"name": "r²SCAN", "program": "dft", "known_error": "In our tests on 74 crystals, none a known magnet or with a U, 83 quadrupole couplings lay typically 10% from the measured ones, but small ones can be far off, and in four salts with nearly degenerate d orbitals Fe's Mössbauer splittings were mostly 1.6 to 3 times too large."}, "notes": ["The gradients are for atoms at rest. Vzz is the tensor's principal value of largest size. A coupling is the size of eQVzz/h, for the isotope's tabulated quadrupole moment Q (Stone, IAEA, INDC(NDS)-0833, 2021). A site's number counts its element's sites in the structure's order.", "Spin–orbit coupling is left out, which can move the gradients at and beside In. In our tests it moved some heavy elements' by next to nothing, and Bi's in Bi₂Se₃ by over half.", "The gradients are those of the magnetic state, whose order, uneven filling of the orbitals or slight distortion can give a site a gradient or an asymmetry that the structure's symmetry forbids. Where it makes a site's atoms differ, the largest is given. An NQR line leaves out the hyperfine field of that order, which would split it.", "The remaining notes are on the crystal's structure and ground state.", "r²SCAN can give a metal moments that are too large, or that the real one lacks, and can choose the wrong order."], "caution": "Some of these results are doubtful; see the notes after them.", "structure": {"cell": {"a": 3.183, "c": 9.036}, "sites": [["V", "2g", 0, 0, 0.3304], ["V", "2h", 0.5, 0.5, 0.1986], ["In", "1a", 0, 0, 0], ["Al", "1d", 0.5, 0.5, 0.5]], "relaxed_in": "r²SCAN", "starting_structure": "a calculated one from the Open Quantum Materials Database"}, "values": {"sites": {"V1": {"Vzz_1e21_V_per_m2": 2.17, "asymmetry": 0.0, "isotope": "51V", "quadrupole_coupling_size_MHz": 2.72, "highest_NQR_line_MHz": 0.584}, "V2": {"Vzz_1e21_V_per_m2": 1.78, "asymmetry": 0.0, "isotope": "51V", "quadrupole_coupling_size_MHz": 2.24, "highest_NQR_line_MHz": 0.479}, "In": {"Vzz_1e21_V_per_m2": -9.62, "asymmetry": 0.0, "isotope": "115In", "quadrupole_coupling_size_MHz": 180, "highest_NQR_line_MHz": 29.9}, "Al": {"Vzz_1e21_V_per_m2": -2.33, "asymmetry": 0.0, "Vzz_axis": "along c (towards a neighbouring V)", "isotope": "27Al", "quadrupole_coupling_size_MHz": 8.27, "highest_NQR_line_MHz": 2.48}}}, "ground_state": {"method": "r²SCAN", "program": "dft", "energy_above_hull_meV_per_atom": 86, "magnetic_order": "antiferromagnetic"}, "notes_on_the_results": {"notes": ["By Löwdin's projections, Al's p orbital along the axis of Vzz holds 0.96 electrons, and the two across it 0.82 each on average. These counts move charge from anions to cations, so they compare only between sites with like neighbours, and to about 0.03 electron. In our tests an imbalance of under 0.2 electron followed the gradient poorly.", "At V1, V2 and In, a coarser mesh of k-points may change the gradient by up to a quarter, or by 0.04 × 10²¹ V/m² where it is small."]}, "run_times": {"this_property": ["r²SCAN single point with electric field gradients, 2 runs (6 atoms, spin-polarised): 52 s (1,960 k-points) and 87 s (4,332 k-points) on 16 vCPUs (AMD EPYC).", "r²SCAN single point (6 atoms, 968 k-points, spin-polarised): 51 s on 4 vCPUs (AMD EPYC).", "Together these used 40 vCPU-minutes."]}}